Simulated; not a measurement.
{"formula": "MgTe2", "space_group": "Pa-3", "property": "point defect", "of": {"defect": "Br on Te's site"}, "method": {"name": "HSE06 supercell at one k-point, with the atoms held where r²SCAN+rVV10 left them after a search in PBEsol, and corrected for its size", "program": "VASP 6.6.1, with our DFT code for the band gap and the permittivities, and pydefect 0.10.1 for the correction", "known_error": "Twenty donors' levels were 0.13 eV from measured ones on average, but the eight deeper than 0.1 eV were 0.3 off and the worst 1.2."}, "notes": ["Charges from +1 to −1 were calculated, in a supercell of 48 atoms whose images lie 12.2 Å apart. There, at one mean-value k-point, away from Γ, VASP relaxed nine defect structures with PBEsol, and then, with r²SCAN+rVV10, the best at each charge that the defect held. A relaxation stops, often at its first step in the second functional, once it is predicted to gain under 4 meV more in the first or 8 meV in the second, and that gain is counted. One that runs out of steps may have up to 50 meV left. The size correction (after Kumagai and Oba) uses a static permittivity of 12.5.", "Only the nearest neighbours are listed, so longer bonds may be left out.", "The remaining notes are on the crystal's structure and ground state.", "The gap in r²SCAN+rVV10 is typically 20 to 30% too narrow, by our tests."], "values": {"host_band_gap_eV": 1.82, "stable_charges": [1, 0, -1], "transition_levels": [{"charges": "+1/0", "above_valence_band_eV": 0.2, "below_conduction_band_eV": 1.62}, {"charges": "0/-1", "above_valence_band_eV": 0.88, "below_conduction_band_eV": 0.93}]}, "structure": {"cell": {"a": 7.044}, "sites": [["Mg", "4a", 0, 0, 0], ["Te", "8c", 0.3868, 0.3868, 0.3868]], "relaxed_in": "r²SCAN+rVV10", "starting_structure": "a measured one from the Crystallography Open Database"}, "ground_state": {"method": "r²SCAN+rVV10", "program": "our DFT code", "energy_above_hull_meV_per_atom": 0, "magnetic_order": "none"}, "notes_on_the_results": {"notes": ["VASP then ran HSE06 on three of the defect's structures and on the perfect cell, with the atoms held. Those are the states that were stable in r²SCAN or might become so, and the hybrid hasn't tested any other charge. The valence-band top is the perfect cell's highest level, moved by r²SCAN's step from its k-point to the true top, and the gap of 1.8 eV is HSE06's by our DFT code. These values leave out spin–orbit coupling, which narrows the ground state's gap by 0.07 eV.", "As the Fermi level rises through the gap, the defect's charge goes from +1 to 0, then −1. (+1/0) lies 0.20 eV above the valence-band top and 1.62 eV below the conduction-band bottom. (0/−1) lies 0.88 eV above the valence-band top and 0.93 eV below the conduction-band bottom.", "Counting from the valence-band top, the study from r²SCAN+rVV10's energies, in the same gap, has (+1/0) at 0.17 eV; (0/−1) at 0.94 eV.", "At a charge of +1, it has 1 Te at 2.77 Å and 3 Mg at 3.03 to 3.06 Å, where Te had 1 Te at 2.76 Å and 3 Mg at 2.95 Å. At a charge of 0, with one unpaired electron and 69% of the atoms' spin on one Te, it has 3 Mg at 2.83 Å and 1 Te at 3.26 Å, where Te had 1 Te at 2.76 Å and 3 Mg at 2.95 Å. At a charge of −1, it has 3 Mg at 2.76 Å, where Te had 1 Te at 2.76 Å and 3 Mg at 2.95 Å (of which 1 Te is now 3.50 Å away), and lies 0.5 Å off the site."]}, "run_times": {"this_property": ["Our DFT code, r²SCAN single point, 2 runs (12 atoms): 5 s (32 k-points) and 13 s (108 k-points) on 4 vCPUs.", "Our DFT code, r²SCAN single point with band energies, 3 runs (12 atoms): from 7 s (32 k-points, bands at 9 k-points) to 11 s (32 k-points, bands at 33 k-points) on 4 vCPUs, summing to 26 s.", "Our DFT code, HSE06 single point with band energies (12 atoms, 54 k-points, bands at 1 k-point): 61 s on 16 vCPUs (AMD EPYC).", "Our DFT code, r²SCAN DFPT Γ-point phonons, permittivity and Born charges with their ground state (12 atoms, 5×5×5 k-mesh, further k-points of its own for the field's response): 54 s on 16 vCPUs (AMD EPYC).", "pydefect, finite-size charge corrections, 10 runs: 2 to 3 s each on 4 vCPUs (AMD EPYC), summing to 28 s.", "Its runs, timed or not, include those on the perfect crystal, and the semilocal search for the defect's structures."]}}